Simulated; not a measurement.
{"formula": "Rb2TiSeS2", "space_group": "P-1", "property": "refractive index and optical absorption", "method": {"name": "r²SCAN+rVV10 by independent particles, moved to HSE06's gap, without excitons, local fields, phonons or spin–orbit coupling", "program": "dft", "known_error": "In our tests on 54 crystals with direct gaps over 1.2 eV, it missed the refractive index measured below the gap by 3% on average, while Abbe numbers were about a quarter too high, and absorption near the edge was often only half the measured."}, "notes": ["The onsets share the error of HSE06's gap. In our tests on 150 semiconductors to which it gave 1 to 4 eV, HSE06 missed the measured gap by 0.3 eV on average, and was up to about 1 eV too narrow in ionic ones.", "Coordinates of k are in the reciprocal axes of the conventional cell.", "The remaining notes are on the crystal's structure and ground state.", "The gap in r²SCAN+rVV10 is typically 20 to 30% too narrow, by our tests."], "values": {"refractive_index_at_long_wavelengths": 2.05, "electronic_permittivity": 4.21, "refractive_index_at_589_nm": 2.2, "refractive_index_at_589_nm_by_polarisation": {"at 11° from a": 2.01, "at 44° from c": 2.26, "at 44° from b": 2.31}, "birefringence_at_long_wavelengths": 0.246, "birefringence_at_589_nm": 0.309, "abbe_number": null, "onset_of_direct_absorption_at_1_per_μm_eV": 2.44, "onset_above_band_gap_eV": 0.09, "onset_of_direct_absorption_at_10_per_μm_eV": 3.29, "direct_absorption_at_589_nm_per_μm": 0, "efficiency_of_an_ideal_solar_cell_0.5_μm_thick_by_direct_absorption_percent": 11.9}, "structure": {"cell": {"a": 6.978, "b": 7.488, "c": 8.605, "alpha": 73.34, "beta": 70.49, "gamma": 67.36}, "sites": [["Rb", "2i", 0.0885, 0.1829, 0.1467], ["Rb", "2i", 0.3615, 0.5433, 0.301], ["Ti", "2i", 0.371, 0.0527, 0.6796], ["Se", "2i", 0.1545, 0.3704, 0.7265], ["S", "2i", 0.2918, 0.9404, 0.489], ["S", "2i", 0.3841, 0.8326, 0.9111]], "relaxed_in": "r²SCAN+rVV10", "starting_structure": "a calculated one from the Open Quantum Materials Database"}, "ground_state": {"method": "r²SCAN+rVV10", "program": "dft", "energy_above_hull_meV_per_atom": 41, "magnetic_order": "none"}, "notes_on_the_results": {"notes": ["Every transition is moved up by 0.75 eV, which makes the least direct gap 2.38 eV, as in HSE06. The band gap in HSE06 is 2.35 eV, and without phonons nothing is absorbed between the two.", "The transition across r²SCAN+rVV10's least direct gap, at a point near k = (0.04, 0.3, 0.3), is forbidden or nearly so: its Kane energy 2|p|²/m is under 0.01 eV. The first transition at that point whose mean Kane energy is 1 eV or more lies 2.82 eV higher.", "Some polarisation reaches 1 per μm at 2.41 eV, and at 2.51 eV all of them do, a spread of 0.10 eV. The first polarisation lies at 11° from c and the last at 54° from b, 70° apart.", "Up to 9 eV, the mean ε₂, smoothed by 0.1 eV, has 5 peaks, of which the lowest in energy and the most prominent are 2.9 at 3.6 eV, 7.0 at 4.2 eV, 4.6 at 5.2 eV and 3.7 at 7.0 eV.", "The mean index rises by 0.1305 from 656 to 486 nm, for an Abbe number of 9.2, which doesn't count, since the crystal absorbs at or near those wavelengths.", "Sunlight (AM1.5G) offers 8.2 mA/cm² above the band gap of 2.35 eV, of which a film 500 nm thick on a mirror, with no reflection at its front, absorbs 6.3. With only the radiative loss of a perfect absorber with that gap, a film's efficiency would be 11.9%.", "The remaining notes are on the crystal's structure and ground state.", "The crystal lies 41 meV per atom above another structure of this formula, one built by analogy with a form of Rb₂TiTeS₂, in space group Cmcm."]}, "run_times": {"this_property": ["HSE06 single point with band energies (12 atoms, 36 k-points, bands at 9 k-points): 24 s on 32 vCPUs (Intel Xeon).", "r²SCAN+rVV10 single point with independent-particle optics (12 atoms, 48 k-points, 135 bands, k·p interpolation between the k-points): 96 s on 16 vCPUs (Intel Xeon).", "r²SCAN+rVV10 single point with independent-particle optics (12 atoms, 48 k-points, 1 k-point for the optics, 34 empty bands): 21 s on 16 vCPUs (Intel Xeon).", "Together these used 44 vCPU-minutes."]}}